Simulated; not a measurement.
{"formula": "K2TbTmTe4", "space_group": "P2/m", "property": "band gap", "method": {"name": "HSE06, without phonons or spin–orbit coupling, but for the values that name the coupling", "program": "our DFT code", "known_error": "In our tests on six semiconductors with 4f electrons in the core, HSE06's gap was narrower than the measured one, mostly an edge of absorption, by 0.35 eV on average and by up to 0.6."}, "notes": ["Real 4f levels can lie within the gap, and absorb light below it.", "Coordinates of k are in the reciprocal axes of the conventional cell.", "The remaining notes are on the crystal's structure and ground state.", "Tb and Tm are calculated as trivalent, with their 4f electrons held in the core, so those moments and levels are left out. Their PAW files are pslibrary's, regenerated with an added f projector that was set by agreement with VASP.", "Tm's empty 4f level may really lie below the conduction band, and narrow the gap.", "The ground state's values with spin–orbit coupling are our DFT code's without it, plus the changes that VASP finds in r²SCAN, since our DFT code can't add it with our PAW files that hold 4f electrons in the core."], "caution": "The crystal's structure or ground state is in some doubt; see the notes after the results.", "values": {"band_gap_eV": 1.91, "gap_type": "indirect, but nearly direct", "valence_top_at": "Γ", "conduction_bottom_at": "zone-boundary point k = (0.5, 0.5, −0.5)", "least_direct_gap_eV": 1.92, "least_direct_gap_at": "Γ", "band_gap_with_spin_orbit_eV": 1.6, "least_direct_gap_with_spin_orbit_eV": 1.61}, "structure": {"cell": {"a": 7.688, "b": 4.436, "c": 8.494, "beta": 107.57}, "sites": [["K", "1a", 0, 0, 0], ["K", "1e", 0.5, 0.5, 0], ["Tb", "1f", 0, 0.5, 0.5], ["Tm", "1g", 0.5, 0, 0.5], ["Te", "2m", 0.2408, 0, 0.7114], ["Te", "2n", 0.2669, 0.5, 0.2905]], "relaxed_in": "r²SCAN+rVV10", "starting_structure": "a calculated one from the Alexandria database"}, "ground_state": {"method": "r²SCAN+rVV10", "program": "our DFT code", "energy_above_hull_meV_per_atom": 1, "band_gap_eV": 1.55, "band_gap_with_spin_orbit_eV": 1.25, "magnetic_order_without_4f_moments": "none"}, "notes_on_the_results": {"notes": ["The gap with spin–orbit coupling is HSE06's, less the 0.31 eV that the coupling takes from the gap in VASP's r²SCAN on this structure. That is only an estimate, and may be too wide, since VASP's band edges weren't searched for. The least direct gap with it is estimated in the same way. The coupling can't be added in our DFT code, since our PAW files with 4f electrons in the core are only scalar-relativistic.", "The remaining notes are on the crystal's structure and ground state.", "The ground state's band edges weren't searched for again with spin–orbit coupling, so its gap with that may be too wide."]}, "run_times": {"this_property": ["Our DFT code, HSE06 single point with band energies (8 atoms, 45 k-points, bands at 4 k-points): 3.4 min on 16 vCPUs (Intel Xeon)."]}}